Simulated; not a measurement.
{"formula": "PdPtAuB", "space_group": "R3m", "property": "Bader charges", "method": {"name": "r²SCAN, with Bader's analysis of the density", "program": "our DFT code", "known_error": "In our tests on over 100 crystals, our DFT code's and VASP's mean charges of an element differed by 0.01 e in the median, and by about 0.3 e at most, in perchlorates, where our DFT code's match a calculation with all the electrons."}, "notes": ["A Bader charge is not an oxidation state: in a salt it's usually smaller, and in an alloy it also counts how the atoms share the space.", "Our own script averages the atoms' charges, and gives any maximum of the density on a bond between two like atoms of a non-metal or metalloid to those atoms.", "Electrons between the atoms, as in an electride, count as an atom's unless the density has a maximum there.", "The values leave out spin–orbit coupling."], "structure": {"cell": {"a": 3.222, "c": 19.247}, "sites": [["Pd", "3a", 0, 0, 0], ["Pt", "3a", 0, 0, 0.2212], ["Au", "3a", 0, 0, 0.7765], ["B", "3a", 0, 0, 0.6042]], "relaxed_in": "r²SCAN", "starting_structure": "a calculated one from the Alexandria database"}, "values": {"mean_charges_e": {"Pd": 0.05, "Pt": -0.33, "Au": -0.15, "B": 0.43}, "mean_basin_volumes_Å3": {"Pd": 15.2, "Pt": 16.8, "Au": 19.7, "B": 5.9}}, "ground_state": {"method": "r²SCAN", "program": "our DFT code", "energy_above_hull_meV_per_atom": 71, "magnetic_order": "none"}, "run_times": {"this_property": ["Our DFT code, r²SCAN single point with Bader charges (4 atoms, 4,096 k-points): 36 s on 4 vCPUs (AMD EPYC)."]}}